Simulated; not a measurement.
{"formula": "NbP2S8", "space_group": "P-4n2", "property": "lattice thermal conductivity", "of": {"temperature_K": 600}, "method": {"name": "the phonons' Boltzmann equation with three-phonon, four-phonon and isotope scattering, and wave-like tunnelling between branches, on forces from r²SCAN", "program": "The DFT code, phono3py 4.13 and FourPhonon 1.3, with our own scripts for the force constants", "known_error": "In our test of r²SCAN near 300 K on 44 crystals that are bonded in three dimensions, it lay typically 13% above single crystals' measured values and 50% above polycrystals', and one in ten was off by a factor of 2."}, "notes": ["The conductivity is a mean over directions, for the perfect lattice as it is at 0 K, whether or not that survives to this temperature.", "The force constants were fitted to the forces in 36 randomly displaced supercells, with Born charges found by perturbation theory with r²SCAN.", "The strongest bonds set the cubic forces' share, which says little of a loosely held atom.", "The carriers' medians are weighted by the heat that each mode carries, and that of the free path needn't be the product of the other two. These medians follow whichever modes still carry the heat, so more scattering can raise them.", "Branches are counted from the lowest at each wavevector.", "The phonons' mesh has 63 wavevectors, and a listed mode's share of the heat is that of all its equivalent wavevectors together. The modes nearest Γ also stand for the longer waves that the mesh misses, so their shares, and those of the lowest frequencies, depend on the mesh. The four-phonon rates are sampled at random, so the lifetime and share of a mode that is scattered mostly that way can be far off.", "Tunnelling between branches is in the conductivity, and is left out of the shares of the heat and of the medians.", "An element's sites are numbered in the order in which the structure lists them.", "Wavevectors q are in the reciprocal axes of the conventional cell.", "The remaining notes are on the crystal's structure and ground state.", "The gap in r²SCAN is typically 20 to 30% too narrow, by our tests."], "caution": "Some of these results are doubtful; see the notes after them.", "values": {"conductivity_W_per_m_K": 0.94, "conductivity_by_axis_W_per_m_K": null, "isotopically_pure_conductivity_W_per_m_K": 0.95, "conductivity_in_100_nm_grains_W_per_m_K": 0.8, "frequency_below_which_heat_is_carried_in_100_nm_grains_cm-1": {"50%": 39, "90%": 108}, "percent_of_heat_by_the_lowest_three_branches_in_100_nm_grains": 39, "lattice_thermal_diffusivity_mm2_per_s": 0.61, "isochoric_heat_capacity_MJ_per_m3_K": 1.55, "heat_carriers": {"median_free_path_nm": 20, "median_speed_km_per_s": 1.5, "median_lifetime_ps": 8.8, "percent_of_heat_capacity_that_carries_half_the_heat": 0.68}, "frequency_below_which_heat_is_carried_cm-1": {"50%": 38, "90%": 90}, "percent_of_heat_by_frequency_cm-1": {"0 to 20": 29, "20 to 40": 43, "40 to 60": 8, "60 to 80": 4, "80 to 100": 6, "100 to 120": 2, "120 to 140": 1, "140 to 160": 1, "over 160": 4}, "percent_of_heat_by_branch": {"1": 24, "2": 13, "3": 7, "4": 2, "5": 28, "6": 5, "7 to 132": 21}, "modes_that_carry_the_most_heat": [{"branch": 5, "at": "q = (1/3, 0, 1/7)", "equivalent_wavevectors": 8, "frequency_cm-1": 40, "speed_km_per_s": 3.3, "lifetime_ps": 8.8, "percent_of_heat": 11.4}, {"branch": 1, "at": "q = (1/3, 0, 0)", "equivalent_wavevectors": 4, "frequency_cm-1": 12, "speed_km_per_s": 1.8, "lifetime_ps": 29, "percent_of_heat": 8.0}, {"branch": 5, "at": "q = (1/3, 0, 0)", "equivalent_wavevectors": 4, "frequency_cm-1": 39, "speed_km_per_s": 3.6, "lifetime_ps": 7.8, "percent_of_heat": 8.0}, {"branch": 2, "at": "q = (1/3, 0, 0)", "equivalent_wavevectors": 4, "frequency_cm-1": 19, "speed_km_per_s": 1.4, "lifetime_ps": 29, "percent_of_heat": 4.7}, {"branch": 5, "at": "q = (1/3, 1/3, 1/7)", "equivalent_wavevectors": 8, "frequency_cm-1": 40, "speed_km_per_s": 2.2, "lifetime_ps": 8.7, "percent_of_heat": 4.6}, {"branch": 5, "at": "q = (1/3, 1/3, 0)", "equivalent_wavevectors": 4, "frequency_cm-1": 39, "speed_km_per_s": 2.6, "lifetime_ps": 8.8, "percent_of_heat": 3.6}, {"branch": 1, "at": "q = (1/3, 1/3, 1/7)", "equivalent_wavevectors": 8, "frequency_cm-1": 22, "speed_km_per_s": 1.5, "lifetime_ps": 15, "percent_of_heat": 3.5}, {"branch": 1, "at": "q = (1/3, 0, 1/7)", "equivalent_wavevectors": 8, "frequency_cm-1": 16, "speed_km_per_s": 1.4, "lifetime_ps": 14, "percent_of_heat": 3.2}], "heat_capacity_weighted_anharmonic_linewidth_percent_of_frequency": 3.0, "that_linewidth_without_four_phonon_scattering_percent": 1.7, "cubic_forces_at_classical_thermal_displacements_percent_of_harmonic": 22, "four_phonon_percent_of_heat_carrying_phonons_scattering": 24, "tunnelling_percent_of_conductivity": 31}, "structure": {"cell": {"a": 12.155, "c": 7.579}, "sites": [["Nb", "4f", 0.0832, 0.4168, 0.25], ["P", "8i", 0.075, 0.1737, 0.0746], ["S", "8i", 0.0095, 0.7762, 0.2863], ["S", "8i", 0.0214, 0.8537, 0.8456], ["S", "8i", 0.0582, 0.5591, 0.4868], ["S", "8i", 0.1843, 0.2874, 0.0089]], "relaxed_in": "r²SCAN", "starting_structure": "a measured one from the Crystallography Open Database"}, "ground_state": {"method": "r²SCAN", "program": "dft", "energy_above_hull_meV_per_atom": 0, "magnetic_order": "none"}, "notes_on_the_results": {"notes": ["The values by direction aren't settled, since the mesh of phonons is too coarse for them.", "The conductivity would be 25% higher without four-phonon scattering, and unchanged in the relaxation-time approximation.", "Our own correction for the longest sound waves, which phono3py's mesh samples poorly, gives 15% of the conductivity.", "The grains' walls are taken to scatter every phonon. The conductivity in grains includes 0.29 W/(m K) of tunnelling, which was calculated again with the walls' scattering added to the modes' widths.", "Tunnelling isn't calculated again for the mean values without four-phonon scattering and with one isotope of each element, but is held at 0.29 W/(m K).", "By the fitted force constants, the lowest optical mode at Γ is 25 cm⁻¹, with 72% of its kinetic energy on S (21% on S4 and 20% on S3), 16% on Nb and 12% on P; and the lowest mode of the waves that double the cell, at Z, is 18 cm⁻¹, moving the atoms mostly perpendicular to c, with 67% of its kinetic energy on S (25% on S3 and 17% on S1), 21% on Nb and 13% on P. Under 40 cm⁻¹ the fit can be off by tens of cm⁻¹, and can hide a weak instability. A mode can be low because its atoms are heavy, so these shares needn't show which atom is held most loosely.", "A separate calculation of its harmonic spectrum, by frozen waves, found no imaginary mode at its own wavevectors.", "The remaining notes are on the crystal's structure and ground state.", "Its volume ends 7% larger than in the measured structure from which it began, which is beyond the usual error."]}, "run_times": {"this_property": ["Drawing of randomly displaced supercells: 2 s on 4 vCPUs (AMD EPYC).", "r²SCAN single point, 40 runs: from 14 s (176 atoms, 1 k-point) to 2.5 min (220 atoms, 2×2×2 k-mesh) on 16 vCPUs (AMD EPYC), summing to 25 min.", "r²SCAN DFPT permittivity and Born charges with their ground state (44 atoms, 16 k-points, further k-points of its own for the field's response): 37 s on 16 vCPUs (AMD EPYC).", "phono3py and FourPhonon, phonon Boltzmann transport with three-phonon scattering and randomly sampled four-phonon processes, after a fit of force constants to given forces (44 atoms, 63 three-phonon q-points): 4.0 min on 16 vCPUs (Intel Xeon).", "Together these used 8.0 vCPU-hours."]}}